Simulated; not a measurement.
{"material": "amorphous Nb₀.₇Er₀.₃O₂.₂ on 4H-SiC", "family": "amorphous insulators on GaN and silicon carbide", "design": {"channel": "4H-SiC", "host": "Nb", "guest": "Er", "share": 0.3, "nitrogen": 0}, "what": "one periodic stack of amorphous Nb₀.₇Er₀.₃O₂.₂ and 4H-SiC(0001), with two interfaces", "formula": "Er9Nb21C120H24O78Si120", "method": "Quenched from the melt with the learned potential PET-MAD, and partly relaxed in r²SCAN (our DFT code) with the channel's inner planes held. The barriers use this stack's line-up, HSE06 edges for the channel, and dielectric-dependent PBE0 edges for the vibrating glass. The channel is two mirrored halves, whose backs are capped with hydrogen and face each other across a gap.", "check_against_measurements": {"summary": "Barriers for holes were compared with 18 photoemission values from three groups, mostly of simple oxides on GaN. A change of insulator within one group's values was 0.63 eV off, against 1.03 eV for predicting no change, but among the metal oxides alone it was hardly better than predicting no change. Barriers for electrons failed the same check (1.6 eV off, no better than no change), and oxynitrides, the interface's own dipole and the other properties are unchecked.", "properties": {"barrier for holes": {"bar": "missed, with an error in a change of 0.63 eV, where 0.5 was allowed and predicting no change gives 1.03", "least_change_taken_as_resolved": "0.65 eV"}}, "failed": {"barrier for electrons": "an error in a change of 1.63 eV, against a bar of 0.50 and 1.60 for predicting no change"}}, "known_limit": "Against 12 measured cases on GaN and SiC, ten of this method's conduction edges were within about 0.8 eV, as often high as low. MgO's was about 3 eV too low, and that of an oxide of Al and Ti 1.5 eV too high. So a change in the barrier for electrons between insulators was no better than predicting none. Where our DFT code holds a lanthanide's 4f shell in the core, it uses pslibrary's PAW files with an added f projector. That projector was set by agreement with VASP, so a repeat in VASP isn't wholly independent.", "caveats": ["The learned potential treated Er as Y. DFT has Er with its 4f shell in the core, so the edges leave out any 4f levels.", "By our own rule, a cell is partly crystallised if its cations' strongest Bragg peak is over half a perfect crystal's. Glassy ones have 0.15 to 0.4 of it, and some lie between.", "The hybrid's gaps of these glasses can miss those of real films by about 2 eV either way. Silica's is 9.9 eV against a measured 8.9 (Afanas'ev and Stesmans, 2000), and MgO's barriers on GaN are 2.3 eV for holes and 0.1 for electrons, against a measured 1.2 and 2.8 (Supardan and colleagues, 2019)."], "quench_ps": 14.1, "partly_crystallised": false, "strongest_bragg_peak_of_the_cations": 0.274, "barriers_ev": {"electrons": -0.12, "holes": 2.169}, "r2scan_gap_at_one_k_point_ev": 1.297, "largest_force_left_ev_angstrom": 0.061, "structure_from_learned_potential": {"lattice_angstrom": [[9.228, 5.328, 0.0], [-9.228, 5.328, 0.0], [0.0, 0.0, 46.328]], "sites_fractional": [["Si", 0.0026, 0.5036, 0.5891], ["Si", 0.1669, 0.8363, 0.5909], ["Si", 0.0009, 0.0006, 0.5908], ["Si", 0.1673, 0.3361, 0.5913], ["Si", 0.3337, 0.6714, 0.5905], ["Si", 0.334, 0.1712, 0.5932], ["Si", 0.5003, 0.504, 0.5908], ["Si", 0.6634, 0.8332, 0.5917], ["Si", 0.4973, 0.0037, 0.5935], ["Si", 0.6719, 0.3378, 0.5923], ["Si", 0.8335, 0.6681, 0.5916], ["Si", 0.8358, 0.1735, 0.5922], ["C", 0.1685, 0.6707, 0.5773], ["C", 0.3334, 0.0046, 0.5785], ["C", 0.168, 0.1687, 0.578], ["C", 0.3339, 0.5039, 0.5777], ["C", 0.5, 0.8384, 0.5783], ["C", 0.5026, 0.3365, 0.5794], ["C", 0.6665, 0.6688, 0.5776], ["C", 0.8323, 0.0022, 0.5792], ["C", 0.6657, 0.1684, 0.579], ["C", 0.8341, 0.502, 0.5775], ["C", 0.0002, 0.8341, 0.5776], ["C", 0.0016, 0.336, 0.5771], ["Si", 0.1672, 0.6675, 0.5368], ["Si", 0.3334, 0.0012, 0.5376], ["Si", 0.1671, 0.1668, 0.5374], ["Si", 0.3333, 0.5007, 0.5371], ["Si", 0.5001, 0.8346, 0.5374], ["Si", 0.5005, 0.3336, 0.5377], ["Si", 0.6665, 0.667, 0.5371], ["Si", 0.8329, 0.0004, 0.5377], ["Si", 0.6661, 0.1666, 0.5378], ["Si", 0.8328, 0.4999, 0.537], ["Si", 0.0001, 0.8334, 0.5371], ["Si", 0.0001, 0.3333, 0.5369], ["C", 0.1667, 0.5, 0.5237], ["C", 0.3333, 0.8333, 0.5237], ["C", 0.1667, 1.0, 0.5237], ["C", 0.3333, 0.3333, 0.5237], ["C", 0.5, 0.6667, 0.5237], ["C", 0.5, 0.1667, 0.5237], ["C", 0.6667, 0.5, 0.5237], ["C", 0.8333, 0.8333, 0.5237], ["C", 0.6667, 1.0, 0.5237], ["C", 0.8333, 0.3333, 0.5237], ["C", 0.0, 0.6667, 0.5237], ["C", 0.0, 0.1667, 0.5237], ["Si", 0.1667, 0.5, 0.4828], ["Si", 0.3333, 0.8333, 0.4828], ["Si", 0.1667, 1.0, 0.4828], ["Si", 0.3333, 0.3333, 0.4828], ["Si", 0.5, 0.6667, 0.4828], ["Si", 0.5, 0.1667, 0.4828], ["Si", 0.6667, 0.5, 0.4828], ["Si", 0.8333, 0.8333, 0.4828], ["Si", 0.6667, 1.0, 0.4828], ["Si", 0.8333, 0.3333, 0.4828], ["Si", 0.0, 0.6667, 0.4828], ["Si", 0.0, 0.1667, 0.4828], ["C", 0.1667, 0.6667, 0.4692], ["C", 0.3333, 0.0, 0.4692], ["C", 0.1667, 0.1667, 0.4692], ["C", 0.3333, 0.5, 0.4692], ["C", 0.5, 0.8333, 0.4692], ["C", 0.5, 0.3333, 0.4692], ["C", 0.6667, 0.6667, 0.4692], ["C", 0.8333, 0.0, 0.4692], ["C", 0.6667, 0.1667, 0.4692], ["C", 0.8333, 0.5, 0.4692], ["C", 0.0, 0.8333, 0.4692], ["C", 0.0, 0.3333, 0.4692], ["Si", 0.1667, 0.6667, 0.4285], ["Si", 0.3333, 0.0, 0.4285], ["Si", 0.1667, 0.1667, 0.4285], ["Si", 0.3333, 0.5, 0.4285], ["Si", 0.5, 0.8333, 0.4285], ["Si", 0.5, 0.3333, 0.4285], ["Si", 0.6667, 0.6667, 0.4285], ["Si", 0.8333, 0.0, 0.4285], ["Si", 0.6667, 0.1667, 0.4285], ["Si", 0.8333, 0.5, 0.4285], ["Si", 0.0, 0.8333, 0.4285], ["Si", 0.0, 0.3333, 0.4285], ["C", 1.0, 0.5, 0.415], ["C", 0.1667, 0.8333, 0.415], ["C", 0.0, 0.0, 0.415], ["C", 0.1667, 0.3333, 0.415], ["C", 0.3333, 0.6667, 0.415], ["C", 0.3333, 0.1667, 0.415], ["C", 0.5, 0.5, 0.415], ["C", 0.6667, 0.8333, 0.415], ["C", 0.5, 1.0, 0.415], ["C", 0.6667, 0.3333, 0.415], ["C", 0.8333, 0.6667, 0.415], ["C", 0.8333, 0.1667, 0.415], ["Si", 1.0, 0.5, 0.3741], ["Si", 0.1667, 0.8333, 0.3741], ["Si", 0.0, 0.0, 0.3741], ["Si", 0.1667, 0.3333, 0.3741], ["Si", 0.3333, 0.6667, 0.3741], ["Si", 0.3333, 0.1667, 0.3741], ["Si", 0.5, 0.5, 0.3741], ["Si", 0.6667, 0.8333, 0.3741], ["Si", 0.5, 1.0, 0.3741], ["Si", 0.6667, 0.3333, 0.3741], ["Si", 0.8333, 0.6667, 0.3741], ["Si", 0.8333, 0.1667, 0.3741], ["C", 0.1667, 0.6667, 0.3605], ["C", 0.3333, 0.0, 0.3605], ["C", 0.1667, 0.1667, 0.3605], ["C", 0.3333, 0.5, 0.3605], ["C", 0.5, 0.8333, 0.3605], ["C", 0.5, 0.3333, 0.3605], ["C", 0.6667, 0.6667, 0.3605], ["C", 0.8333, 0.0, 0.3605], ["C", 0.6667, 0.1667, 0.3605], ["C", 0.8333, 0.5, 0.3605], ["C", 0.0, 0.8333, 0.3605], ["C", 0.0, 0.3333, 0.3605], ["H", 0.1667, 0.6667, 0.3374], ["H", 0.3333, 0.0, 0.3374], ["H", 0.1667, 0.1667, 0.3374], ["H", 0.3333, 0.5, 0.3374], ["H", 0.5, 0.8333, 0.3374], ["H", 0.5, 0.3333, 0.3374], ["H", 0.6667, 0.6667, 0.3374], ["H", 0.8333, 0.0, 0.3374], ["H", 0.6667, 0.1667, 0.3374], ["H", 0.8333, 0.5, 0.3374], ["H", 0.0, 0.8333, 0.3374], ["H", 0.0, 0.3333, 0.3374], ["Si", 0.9988, 0.5008, 0.9982], ["Si", 0.167, 0.8359, 0.9986], ["Si", 0.0007, 0.0028, 0.0004], ["Si", 0.1671, 0.3343, 0.0003], ["Si", 0.3307, 0.6658, 0.9987], ["Si", 0.3345, 0.1689, 0.0003], ["Si", 0.5018, 0.4999, 0.0009], ["Si", 0.6647, 0.8296, 0.0007], ["Si", 0.4975, 0.9977, 0.9996], ["Si", 0.6699, 0.3322, 0.0003], ["Si", 0.8325, 0.6661, 0.0007], ["Si", 0.8359, 0.1658, 0.9993], ["C", 0.1649, 0.6674, 0.0126], ["C", 0.3327, 0.001, 0.0133], ["C", 0.1676, 0.1682, 0.014], ["C", 0.3337, 0.5007, 0.0132], ["C", 0.4984, 0.8315, 0.0132], ["C", 0.5025, 0.3331, 0.0137], ["C", 0.6661, 0.6659, 0.0144], ["C", 0.8319, 0.9986, 0.0133], ["C", 0.6675, 0.1636, 0.013], ["C", 0.8343, 0.4995, 0.0138], ["C", 0.0011, 0.8356, 0.0131], ["C", 0.0001, 0.3344, 0.0131], ["Si", 0.166, 0.6666, 0.0536], ["Si", 0.3329, 0.9999, 0.0541], ["Si", 0.1669, 0.1669, 0.0545], ["Si", 0.3332, 0.5004, 0.0541], ["Si", 0.4994, 0.8328, 0.0541], ["Si", 0.5006, 0.3332, 0.0544], ["Si", 0.6664, 0.6664, 0.0547], ["Si", 0.8329, 0.9999, 0.0543], ["Si", 0.6669, 0.1659, 0.054], ["Si", 0.8338, 0.4998, 0.0542], ["Si", 0.0007, 0.8339, 0.054], ["Si", 0.9999, 0.3339, 0.054], ["C", 0.1667, 0.5, 0.0678], ["C", 0.3333, 0.8333, 0.0678], ["C", 0.1667, 1.0, 0.0678], ["C", 0.3333, 0.3333, 0.0678], ["C", 0.5, 0.6667, 0.0678], ["C", 0.5, 0.1667, 0.0678], ["C", 0.6667, 0.5, 0.0678], ["C", 0.8333, 0.8333, 0.0678], ["C", 0.6667, 1.0, 0.0678], ["C", 0.8333, 0.3333, 0.0678], ["C", 0.0, 0.6667, 0.0678], ["C", 0.0, 0.1667, 0.0678], ["Si", 0.1667, 0.5, 0.1087], ["Si", 0.3333, 0.8333, 0.1087], ["Si", 0.1667, 1.0, 0.1087], ["Si", 0.3333, 0.3333, 0.1087], ["Si", 0.5, 0.6667, 0.1087], ["Si", 0.5, 0.1667, 0.1087], ["Si", 0.6667, 0.5, 0.1087], ["Si", 0.8333, 0.8333, 0.1087], ["Si", 0.6667, 1.0, 0.1087], ["Si", 0.8333, 0.3333, 0.1087], ["Si", 0.0, 0.6667, 0.1087], ["Si", 0.0, 0.1667, 0.1087], ["C", 0.1667, 0.6667, 0.1223], ["C", 0.3333, 0.0, 0.1223], ["C", 0.1667, 0.1667, 0.1223], ["C", 0.3333, 0.5, 0.1223], ["C", 0.5, 0.8333, 0.1223], ["C", 0.5, 0.3333, 0.1223], ["C", 0.6667, 0.6667, 0.1223], ["C", 0.8333, 0.0, 0.1223], ["C", 0.6667, 0.1667, 0.1223], ["C", 0.8333, 0.5, 0.1223], ["C", 0.0, 0.8333, 0.1223], ["C", 0.0, 0.3333, 0.1223], ["Si", 0.1667, 0.6667, 0.1631], ["Si", 0.3333, 0.0, 0.1631], ["Si", 0.1667, 0.1667, 0.1631], ["Si", 0.3333, 0.5, 0.1631], ["Si", 0.5, 0.8333, 0.1631], ["Si", 0.5, 0.3333, 0.1631], ["Si", 0.6667, 0.6667, 0.1631], ["Si", 0.8333, 0.0, 0.1631], ["Si", 0.6667, 0.1667, 0.1631], ["Si", 0.8333, 0.5, 0.1631], ["Si", 0.0, 0.8333, 0.1631], ["Si", 0.0, 0.3333, 0.1631], ["C", 1.0, 0.5, 0.1765], ["C", 0.1667, 0.8333, 0.1765], ["C", 0.0, 0.0, 0.1765], ["C", 0.1667, 0.3333, 0.1765], ["C", 0.3333, 0.6667, 0.1765], ["C", 0.3333, 0.1667, 0.1765], ["C", 0.5, 0.5, 0.1765], ["C", 0.6667, 0.8333, 0.1765], ["C", 0.5, 1.0, 0.1765], ["C", 0.6667, 0.3333, 0.1765], ["C", 0.8333, 0.6667, 0.1765], ["C", 0.8333, 0.1667, 0.1765], ["Si", 1.0, 0.5, 0.2174], ["Si", 0.1667, 0.8333, 0.2174], ["Si", 0.0, 0.0, 0.2174], ["Si", 0.1667, 0.3333, 0.2174], ["Si", 0.3333, 0.6667, 0.2174], ["Si", 0.3333, 0.1667, 0.2174], ["Si", 0.5, 0.5, 0.2174], ["Si", 0.6667, 0.8333, 0.2174], ["Si", 0.5, 1.0, 0.2174], ["Si", 0.6667, 0.3333, 0.2174], ["Si", 0.8333, 0.6667, 0.2174], ["Si", 0.8333, 0.1667, 0.2174], ["C", 0.1667, 0.6667, 0.231], ["C", 0.3333, 0.0, 0.231], ["C", 0.1667, 0.1667, 0.231], ["C", 0.3333, 0.5, 0.231], ["C", 0.5, 0.8333, 0.231], ["C", 0.5, 0.3333, 0.231], ["C", 0.6667, 0.6667, 0.231], ["C", 0.8333, 0.0, 0.231], ["C", 0.6667, 0.1667, 0.231], ["C", 0.8333, 0.5, 0.231], ["C", 0.0, 0.8333, 0.231], ["C", 0.0, 0.3333, 0.231], ["H", 0.1667, 0.6667, 0.2541], ["H", 0.3333, 0.0, 0.2541], ["H", 0.1667, 0.1667, 0.2541], ["H", 0.3333, 0.5, 0.2541], ["H", 0.5, 0.8333, 0.2541], ["H", 0.5, 0.3333, 0.2541], ["H", 0.6667, 0.6667, 0.2541], ["H", 0.8333, 0.0, 0.2541], ["H", 0.6667, 0.1667, 0.2541], ["H", 0.8333, 0.5, 0.2541], ["H", 0.0, 0.8333, 0.2541], ["H", 0.0, 0.3333, 0.2541], ["O", 0.0131, 0.3356, 0.6729], ["Nb", 0.2043, 0.593, 0.8386], ["Nb", 0.3431, 0.6103, 0.7648], ["O", 0.6833, 0.3226, 0.9653], ["O", 0.7417, 0.9496, 0.911], ["O", 0.6471, 0.8123, 0.6272], ["O", 0.5207, 0.4403, 0.8588], ["O", 0.3348, 0.4476, 0.7758], ["Nb", 0.8722, 0.6285, 0.8277], ["O", 0.6817, 0.1816, 0.9115], ["O", 0.7073, 0.5983, 0.8104], ["O", 0.9903, 0.4961, 0.9625], ["O", 0.6893, 0.3423, 0.6286], ["O", 0.3843, 0.5566, 0.8307], ["Nb", 0.8675, 0.9122, 0.8778], ["Nb", 0.8088, 0.3131, 0.9364], ["O", 0.8158, 0.4536, 0.8439], ["Nb", 0.1564, 0.3959, 0.7034], ["O", 0.5166, 0.7689, 0.7824], ["O", 0.2128, 0.2641, 0.6997], ["O", 0.8935, 0.5094, 0.6799], ["Nb", 0.9967, 0.6844, 0.7051], ["O", 0.1149, 0.704, 0.8364], ["O", 0.6938, 0.9678, 0.72], ["Nb", 0.531, 0.7889, 0.7108], ["O", 0.3936, 0.7839, 0.7332], ["O", 0.6595, 0.8146, 0.9651], ["O", 0.9833, 0.3059, 0.9189], ["O", 0.8059, 0.6017, 0.7246], ["O", 0.387, 0.9877, 0.9054], ["Er", 0.1468, 0.1722, 0.6542], ["O", 0.8358, 0.4676, 0.912], ["Nb", 0.8737, 0.3724, 0.6516], ["O", 0.54, 0.3672, 0.6956], ["O", 0.8027, 0.0209, 0.8573], ["O", 0.6698, 0.0797, 0.7972], ["O", 0.0044, 0.0243, 0.9084], ["Er", 0.9634, 0.687, 0.932], ["O", 0.1761, 0.8327, 0.6264], ["O", 0.6158, 0.7528, 0.8731], ["O", 0.8534, 0.1726, 0.9634], ["O", 0.0544, 0.0276, 0.8557], ["Nb", 0.4691, 0.6432, 0.6516], ["Er", 0.2078, 0.5192, 0.9262], ["O", 0.3223, 0.6641, 0.9637], ["Nb", 0.3019, 0.848, 0.6571], ["O", 0.3406, 0.684, 0.6267], ["Nb", 0.4593, 0.5698, 0.8692], ["Nb", 0.6022, 0.4929, 0.7267], ["O", 0.7896, 0.7415, 0.9119], ["O", 0.324, 0.5338, 0.679], ["O", 0.9961, 0.148, 0.8061], ["O", 0.8456, 0.2042, 0.6268], ["Nb", 0.1306, 0.7732, 0.7818], ["O", 0.4894, 0.5146, 0.6268], ["Nb", 0.8321, 0.1336, 0.6988], ["Er", 0.4777, 0.4267, 0.8067], ["O", 0.9543, 0.6099, 0.7905], ["Nb", 0.3415, 0.8639, 0.9344], ["O", 0.9644, 0.2538, 0.7249], ["Er", 0.5146, 0.2075, 0.6613], ["Er", 0.5793, 0.9754, 0.8807], ["O", 0.0555, 0.4149, 0.8347], ["Nb", 0.6324, 0.76, 0.9264], ["O", 0.1703, 0.3333, 0.9646], ["O", 0.4683, 0.8226, 0.6738], ["O", 0.3404, 0.1877, 0.9649], ["O", 0.4558, 0.5491, 0.9141], ["O", 0.831, 0.6702, 0.6261], ["O", 0.9102, 0.0476, 0.6767], ["O", 0.6454, 0.1655, 0.854], ["O", 0.5039, 0.4943, 0.9655], ["O", 0.5117, 0.6185, 0.7317], ["O", 0.338, 0.1823, 0.6289], ["Nb", 0.1086, 0.0763, 0.8178], ["O", 0.479, 0.004, 0.6289], ["O", 0.3296, 0.0067, 0.6765], ["O", 0.9879, 0.8274, 0.6876], ["O", 0.444, 0.8486, 0.8396], ["O", 0.0013, 0.9945, 0.6261], ["O", 0.1678, 0.7077, 0.6829], ["O", 0.1691, 0.6994, 0.9176], ["O", 0.225, 0.6401, 0.792], ["Nb", 0.4975, 0.9146, 0.8024], ["O", 0.3025, 0.2082, 0.8155], ["O", 0.2683, 0.5681, 0.8772], ["O", 0.0668, 0.8982, 0.7966], ["O", 0.5024, 0.3115, 0.9135], ["O", 0.1711, 0.8423, 0.963], ["O", 0.4797, 0.9851, 0.9647], ["O", 0.1939, 0.5188, 0.7346], ["O", 0.7198, 0.2045, 0.6792], ["O", 0.1711, 0.3344, 0.6259], ["O", 0.5572, 0.3992, 0.7601], ["Er", 0.6538, 0.3375, 0.8785], ["O", 0.6216, 0.7023, 0.6799], ["O", 0.8303, 0.6656, 0.9664], ["Nb", 0.3935, 0.3415, 0.9375], ["Nb", 0.0241, 0.1626, 0.9355], ["O", 0.2168, 0.2843, 0.9166], ["O", 0.9997, 0.505, 0.6246], ["O", 0.104, 0.7598, 0.7415], ["O", 0.4683, 0.7996, 0.9174], ["Er", 0.8335, 0.8244, 0.6549], ["Er", 0.839, 0.2074, 0.8291], ["O", 0.3389, 0.9234, 0.7865], ["O", 0.8768, 0.7579, 0.8574], ["O", 0.0053, 0.0273, 0.9654]]}, "structure_after_r2scan": {"lattice_angstrom": [[9.228, 5.328, 0.0], [-9.228, 5.328, 0.0], [0.0, 0.0, 46.328]], "sites_fractional": [["Si", 0.0014, 0.5012, 0.5891], ["Si", 0.1663, 0.8339, 0.5911], ["Si", 0.9996, 0.9979, 0.5909], ["Si", 0.1666, 0.3341, 0.5912], ["Si", 0.3331, 0.6691, 0.5905], ["Si", 0.3328, 0.1684, 0.5934], ["Si", 0.4996, 0.5015, 0.5905], ["Si", 0.6629, 0.8307, 0.5917], ["Si", 0.4968, 0.001, 0.5935], ["Si", 0.6708, 0.3351, 0.5921], ["Si", 0.8328, 0.6661, 0.5918], ["Si", 0.8351, 0.1706, 0.5917], ["C", 0.1675, 0.6683, 0.5775], ["C", 0.3327, 0.0024, 0.5787], ["C", 0.167, 0.1664, 0.5782], ["C", 0.3332, 0.5019, 0.5777], ["C", 0.4996, 0.8363, 0.5784], ["C", 0.5016, 0.3341, 0.5795], ["C", 0.6662, 0.6668, 0.5776], ["C", 0.8317, 0.9999, 0.5792], ["C", 0.665, 0.166, 0.5789], ["C", 0.8332, 0.5003, 0.5777], ["C", 0.9999, 0.8322, 0.5777], ["C", 0.0011, 0.3343, 0.5771], ["Si", 0.167, 0.667, 0.5368], ["Si", 0.3332, 0.0007, 0.5377], ["Si", 0.1669, 0.1662, 0.5374], ["Si", 0.3332, 0.5005, 0.537], ["Si", 0.5001, 0.8343, 0.5374], ["Si", 0.5003, 0.3331, 0.5377], ["Si", 0.6665, 0.6667, 0.5371], ["Si", 0.8327, 0.9999, 0.5376], ["Si", 0.6659, 0.1662, 0.5377], ["Si", 0.8327, 0.4997, 0.537], ["Si", 0.0002, 0.8331, 0.5372], ["Si", 0.0001, 0.3331, 0.5368], ["C", 0.1667, 0.5, 0.5237], ["C", 0.3333, 0.8333, 0.5237], ["C", 0.1667, 1.0, 0.5237], ["C", 0.3333, 0.3333, 0.5237], ["C", 0.5, 0.6667, 0.5237], ["C", 0.5, 0.1667, 0.5237], ["C", 0.6667, 0.5, 0.5237], ["C", 0.8333, 0.8333, 0.5237], ["C", 0.6667, 1.0, 0.5237], ["C", 0.8333, 0.3333, 0.5237], ["C", 0.0, 0.6667, 0.5237], ["C", 0.0, 0.1667, 0.5237], ["Si", 0.1667, 0.5, 0.4828], ["Si", 0.3333, 0.8333, 0.4828], ["Si", 0.1667, 1.0, 0.4828], ["Si", 0.3333, 0.3333, 0.4828], ["Si", 0.5, 0.6667, 0.4828], ["Si", 0.5, 0.1667, 0.4828], ["Si", 0.6667, 0.5, 0.4828], ["Si", 0.8333, 0.8333, 0.4828], ["Si", 0.6667, 1.0, 0.4828], ["Si", 0.8333, 0.3333, 0.4828], ["Si", 0.0, 0.6667, 0.4828], ["Si", 0.0, 0.1667, 0.4828], ["C", 0.1667, 0.6667, 0.4692], ["C", 0.3333, 0.0, 0.4692], ["C", 0.1667, 0.1667, 0.4692], ["C", 0.3333, 0.5, 0.4692], ["C", 0.5, 0.8333, 0.4692], ["C", 0.5, 0.3333, 0.4692], ["C", 0.6667, 0.6667, 0.4692], ["C", 0.8333, 0.0, 0.4692], ["C", 0.6667, 0.1667, 0.4692], ["C", 0.8333, 0.5, 0.4692], ["C", 0.0, 0.8333, 0.4692], ["C", 0.0, 0.3333, 0.4692], ["Si", 0.1667, 0.6667, 0.4285], ["Si", 0.3333, 0.0, 0.4285], ["Si", 0.1667, 0.1667, 0.4285], ["Si", 0.3333, 0.5, 0.4285], ["Si", 0.5, 0.8333, 0.4285], ["Si", 0.5, 0.3333, 0.4285], ["Si", 0.6667, 0.6667, 0.4285], ["Si", 0.8333, 0.0, 0.4285], ["Si", 0.6667, 0.1667, 0.4285], ["Si", 0.8333, 0.5, 0.4285], ["Si", 0.0, 0.8333, 0.4285], ["Si", 0.0, 0.3333, 0.4285], ["C", 1.0, 0.5, 0.415], ["C", 0.1667, 0.8333, 0.415], ["C", 0.0, 0.0, 0.415], ["C", 0.1667, 0.3333, 0.415], ["C", 0.3333, 0.6667, 0.415], ["C", 0.3333, 0.1667, 0.415], ["C", 0.5, 0.5, 0.415], ["C", 0.6667, 0.8333, 0.415], ["C", 0.5, 1.0, 0.415], ["C", 0.6667, 0.3333, 0.415], ["C", 0.8333, 0.6667, 0.415], ["C", 0.8333, 0.1667, 0.415], ["Si", 1.0, 0.5, 0.3741], ["Si", 0.1667, 0.8333, 0.3741], ["Si", 0.0, 0.0, 0.3741], ["Si", 0.1667, 0.3333, 0.3741], ["Si", 0.3333, 0.6667, 0.3741], ["Si", 0.3333, 0.1667, 0.3741], ["Si", 0.5, 0.5, 0.3741], ["Si", 0.6667, 0.8333, 0.3741], ["Si", 0.5, 1.0, 0.3741], ["Si", 0.6667, 0.3333, 0.3741], ["Si", 0.8333, 0.6667, 0.3741], ["Si", 0.8333, 0.1667, 0.3741], ["C", 0.1667, 0.6667, 0.3605], ["C", 0.3333, 0.0, 0.3605], ["C", 0.1667, 0.1667, 0.3605], ["C", 0.3333, 0.5, 0.3605], ["C", 0.5, 0.8333, 0.3605], ["C", 0.5, 0.3333, 0.3605], ["C", 0.6667, 0.6667, 0.3605], ["C", 0.8333, 0.0, 0.3605], ["C", 0.6667, 0.1667, 0.3605], ["C", 0.8333, 0.5, 0.3605], ["C", 0.0, 0.8333, 0.3605], ["C", 0.0, 0.3333, 0.3605], ["H", 0.1667, 0.6667, 0.3374], ["H", 0.3333, 0.0, 0.3374], ["H", 0.1667, 0.1667, 0.3374], ["H", 0.3333, 0.5, 0.3374], ["H", 0.5, 0.8333, 0.3374], ["H", 0.5, 0.3333, 0.3374], ["H", 0.6667, 0.6667, 0.3374], ["H", 0.8333, 0.0, 0.3374], ["H", 0.6667, 0.1667, 0.3374], ["H", 0.8333, 0.5, 0.3374], ["H", 0.0, 0.8333, 0.3374], ["H", 0.0, 0.3333, 0.3374], ["Si", 0.9977, 0.4997, 0.9985], ["Si", 0.1661, 0.834, 0.9988], ["Si", 0.0012, 0.0024, 0.0005], ["Si", 0.168, 0.3345, 0.0003], ["Si", 0.3301, 0.6646, 0.9991], ["Si", 0.3343, 0.1675, 0.0009], ["Si", 0.5018, 0.4992, 0.0009], ["Si", 0.6641, 0.8285, 0.0007], ["Si", 0.4967, 0.9958, 0.9997], ["Si", 0.6696, 0.331, 0.0006], ["Si", 0.832, 0.6651, 0.0007], ["Si", 0.8356, 0.1647, 0.9996], ["C", 0.1645, 0.6662, 0.0127], ["C", 0.3323, 0.9996, 0.0133], ["C", 0.1677, 0.1679, 0.014], ["C", 0.3342, 0.5003, 0.0133], ["C", 0.4982, 0.8305, 0.0133], ["C", 0.5026, 0.3326, 0.0137], ["C", 0.666, 0.6651, 0.0143], ["C", 0.8318, 0.9974, 0.0131], ["C", 0.6667, 0.1622, 0.0129], ["C", 0.8335, 0.4987, 0.0139], ["C", 0.0008, 0.8348, 0.013], ["C", 0.0003, 0.3337, 0.0129], ["Si", 0.1658, 0.6664, 0.0537], ["Si", 0.3328, 0.9996, 0.0541], ["Si", 0.1668, 0.1669, 0.0545], ["Si", 0.3333, 0.5002, 0.0542], ["Si", 0.4994, 0.8325, 0.0541], ["Si", 0.5008, 0.3333, 0.0544], ["Si", 0.6663, 0.6662, 0.0546], ["Si", 0.8328, 0.9995, 0.0542], ["Si", 0.6667, 0.1655, 0.054], ["Si", 0.8337, 0.4997, 0.0543], ["Si", 0.0006, 0.8338, 0.054], ["Si", 1.0, 0.3338, 0.0539], ["C", 0.1667, 0.5, 0.0678], ["C", 0.3333, 0.8333, 0.0678], ["C", 0.1667, 1.0, 0.0678], ["C", 0.3333, 0.3333, 0.0678], ["C", 0.5, 0.6667, 0.0678], ["C", 0.5, 0.1667, 0.0678], ["C", 0.6667, 0.5, 0.0678], ["C", 0.8333, 0.8333, 0.0678], ["C", 0.6667, 1.0, 0.0678], ["C", 0.8333, 0.3333, 0.0678], ["C", 0.0, 0.6667, 0.0678], ["C", 0.0, 0.1667, 0.0678], ["Si", 0.1667, 0.5, 0.1087], ["Si", 0.3333, 0.8333, 0.1087], ["Si", 0.1667, 1.0, 0.1087], ["Si", 0.3333, 0.3333, 0.1087], ["Si", 0.5, 0.6667, 0.1087], ["Si", 0.5, 0.1667, 0.1087], ["Si", 0.6667, 0.5, 0.1087], ["Si", 0.8333, 0.8333, 0.1087], ["Si", 0.6667, 1.0, 0.1087], ["Si", 0.8333, 0.3333, 0.1087], ["Si", 0.0, 0.6667, 0.1087], ["Si", 0.0, 0.1667, 0.1087], ["C", 0.1667, 0.6667, 0.1223], ["C", 0.3333, 0.0, 0.1223], ["C", 0.1667, 0.1667, 0.1223], ["C", 0.3333, 0.5, 0.1223], ["C", 0.5, 0.8333, 0.1223], ["C", 0.5, 0.3333, 0.1223], ["C", 0.6667, 0.6667, 0.1223], ["C", 0.8333, 0.0, 0.1223], ["C", 0.6667, 0.1667, 0.1223], ["C", 0.8333, 0.5, 0.1223], ["C", 0.0, 0.8333, 0.1223], ["C", 0.0, 0.3333, 0.1223], ["Si", 0.1667, 0.6667, 0.1631], ["Si", 0.3333, 0.0, 0.1631], ["Si", 0.1667, 0.1667, 0.1631], ["Si", 0.3333, 0.5, 0.1631], ["Si", 0.5, 0.8333, 0.1631], ["Si", 0.5, 0.3333, 0.1631], ["Si", 0.6667, 0.6667, 0.1631], ["Si", 0.8333, 0.0, 0.1631], ["Si", 0.6667, 0.1667, 0.1631], ["Si", 0.8333, 0.5, 0.1631], ["Si", 0.0, 0.8333, 0.1631], ["Si", 0.0, 0.3333, 0.1631], ["C", 1.0, 0.5, 0.1765], ["C", 0.1667, 0.8333, 0.1765], ["C", 0.0, 0.0, 0.1765], ["C", 0.1667, 0.3333, 0.1765], ["C", 0.3333, 0.6667, 0.1765], ["C", 0.3333, 0.1667, 0.1765], ["C", 0.5, 0.5, 0.1765], ["C", 0.6667, 0.8333, 0.1765], ["C", 0.5, 1.0, 0.1765], ["C", 0.6667, 0.3333, 0.1765], ["C", 0.8333, 0.6667, 0.1765], ["C", 0.8333, 0.1667, 0.1765], ["Si", 1.0, 0.5, 0.2174], ["Si", 0.1667, 0.8333, 0.2174], ["Si", 0.0, 0.0, 0.2174], ["Si", 0.1667, 0.3333, 0.2174], ["Si", 0.3333, 0.6667, 0.2174], ["Si", 0.3333, 0.1667, 0.2174], ["Si", 0.5, 0.5, 0.2174], ["Si", 0.6667, 0.8333, 0.2174], ["Si", 0.5, 1.0, 0.2174], ["Si", 0.6667, 0.3333, 0.2174], ["Si", 0.8333, 0.6667, 0.2174], ["Si", 0.8333, 0.1667, 0.2174], ["C", 0.1667, 0.6667, 0.231], ["C", 0.3333, 0.0, 0.231], ["C", 0.1667, 0.1667, 0.231], ["C", 0.3333, 0.5, 0.231], ["C", 0.5, 0.8333, 0.231], ["C", 0.5, 0.3333, 0.231], ["C", 0.6667, 0.6667, 0.231], ["C", 0.8333, 0.0, 0.231], ["C", 0.6667, 0.1667, 0.231], ["C", 0.8333, 0.5, 0.231], ["C", 0.0, 0.8333, 0.231], ["C", 0.0, 0.3333, 0.231], ["H", 0.1667, 0.6667, 0.2541], ["H", 0.3333, 0.0, 0.2541], ["H", 0.1667, 0.1667, 0.2541], ["H", 0.3333, 0.5, 0.2541], ["H", 0.5, 0.8333, 0.2541], ["H", 0.5, 0.3333, 0.2541], ["H", 0.6667, 0.6667, 0.2541], ["H", 0.8333, 0.0, 0.2541], ["H", 0.6667, 0.1667, 0.2541], ["H", 0.8333, 0.5, 0.2541], ["H", 0.0, 0.8333, 0.2541], ["H", 0.0, 0.3333, 0.2541], ["O", 0.0087, 0.3227, 0.672], ["Nb", 0.1924, 0.5642, 0.8387], ["Nb", 0.3403, 0.5953, 0.765], ["O", 0.683, 0.3193, 0.9654], ["O", 0.7215, 0.9282, 0.9098], ["O", 0.6478, 0.8092, 0.6274], ["O", 0.5118, 0.4176, 0.8586], ["O", 0.336, 0.4343, 0.7757], ["Nb", 0.8656, 0.6128, 0.8285], ["O", 0.6833, 0.1729, 0.9118], ["O", 0.6976, 0.5722, 0.811], ["O", 0.9865, 0.4948, 0.9626], ["O", 0.6866, 0.3358, 0.6286], ["O", 0.3746, 0.5336, 0.8306], ["Nb", 0.854, 0.8958, 0.8781], ["Nb", 0.808, 0.3076, 0.9369], ["O", 0.8141, 0.4444, 0.8465], ["Nb", 0.1543, 0.3871, 0.7021], ["O", 0.5106, 0.7542, 0.7831], ["O", 0.2085, 0.2543, 0.6984], ["O", 0.8929, 0.4952, 0.6805], ["Nb", 0.991, 0.6706, 0.7047], ["O", 0.108, 0.6789, 0.8371], ["O", 0.692, 0.9599, 0.7192], ["Nb", 0.5306, 0.7786, 0.711], ["O", 0.3936, 0.7709, 0.7338], ["O", 0.6565, 0.8121, 0.965], ["O", 0.9894, 0.31, 0.9197], ["O", 0.8001, 0.5847, 0.7244], ["O", 0.3866, 0.9762, 0.9057], ["Er", 0.1436, 0.1687, 0.6529], ["O", 0.831, 0.4603, 0.9123], ["Nb", 0.8692, 0.3627, 0.6507], ["O", 0.5362, 0.3496, 0.6958], ["O", 0.7872, 0.0005, 0.8569], ["O", 0.6562, 0.0643, 0.7985], ["O", 0.9858, 0.0212, 0.9079], ["Er", 0.9602, 0.6732, 0.933], ["O", 0.1752, 0.829, 0.6266], ["O", 0.6094, 0.7297, 0.872], ["O", 0.853, 0.1709, 0.9636], ["O", 0.0429, 0.0107, 0.8557], ["Nb", 0.4701, 0.6384, 0.651], ["Er", 0.2111, 0.517, 0.9266], ["O", 0.3204, 0.6614, 0.9639], ["Nb", 0.3016, 0.8403, 0.6569], ["O", 0.3399, 0.681, 0.6268], ["Nb", 0.4529, 0.5489, 0.8691], ["Nb", 0.5971, 0.4756, 0.7268], ["O", 0.7849, 0.7327, 0.9125], ["O", 0.3244, 0.527, 0.6784], ["O", 0.9767, 0.1196, 0.8061], ["O", 0.8444, 0.1969, 0.6266], ["Nb", 0.1203, 0.7521, 0.782], ["O", 0.4899, 0.5099, 0.6266], ["Nb", 0.83, 0.1258, 0.6977], ["Er", 0.4678, 0.4046, 0.8072], ["O", 0.9488, 0.5876, 0.7912], ["Nb", 0.3372, 0.8534, 0.9354], ["O", 0.9614, 0.2464, 0.7239], ["Er", 0.5117, 0.1974, 0.6607], ["Er", 0.5688, 0.9629, 0.8816], ["O", 0.0424, 0.387, 0.835], ["Nb", 0.6227, 0.7444, 0.9272], ["O", 0.1743, 0.3369, 0.9644], ["O", 0.4668, 0.8151, 0.6743], ["O", 0.3408, 0.1841, 0.9654], ["O", 0.4496, 0.5358, 0.9138], ["O", 0.83, 0.6679, 0.6263], ["O", 0.9113, 0.0397, 0.6765], ["O", 0.641, 0.1533, 0.8551], ["O", 0.5032, 0.4937, 0.9652], ["O", 0.514, 0.6073, 0.7315], ["O", 0.3353, 0.1776, 0.6294], ["Nb", 0.0945, 0.0547, 0.8178], ["O", 0.4796, 0.0003, 0.629], ["O", 0.3337, 0.9986, 0.6768], ["O", 0.9781, 0.8117, 0.6874], ["O", 0.4427, 0.8363, 0.8409], ["O", 0.9983, 0.9902, 0.6263], ["O", 0.1659, 0.7003, 0.6826], ["O", 0.1648, 0.6883, 0.9183], ["O", 0.2182, 0.619, 0.7922], ["Nb", 0.4874, 0.8967, 0.8034], ["O", 0.2871, 0.191, 0.815], ["O", 0.2601, 0.5458, 0.8771], ["O", 0.0524, 0.8708, 0.7983], ["O", 0.5062, 0.3067, 0.9144], ["O", 0.1681, 0.8356, 0.963], ["O", 0.4764, 0.9783, 0.9647], ["O", 0.1955, 0.5052, 0.7343], ["O", 0.7153, 0.1942, 0.678], ["O", 0.1704, 0.332, 0.6259], ["O", 0.5511, 0.3827, 0.7603], ["Er", 0.6515, 0.3248, 0.8795], ["O", 0.6216, 0.695, 0.6793], ["O", 0.83, 0.6633, 0.9664], ["Nb", 0.3947, 0.3351, 0.9381], ["Nb", 0.0273, 0.1634, 0.9358], ["O", 0.2168, 0.2707, 0.9169], ["O", 0.9966, 0.4993, 0.6247], ["O", 0.0945, 0.7412, 0.7417], ["O", 0.4562, 0.7794, 0.9172], ["Er", 0.8324, 0.8207, 0.6546], ["Er", 0.8264, 0.1843, 0.8298], ["O", 0.326, 0.9024, 0.7879], ["O", 0.8699, 0.7429, 0.8576], ["O", 0.0096, 0.0287, 0.9652]]}, "definitions": "The barrier for holes is the channel's valence edge less the insulator's, and that for electrons is the insulator's conduction edge less the channel's. By our own rule, the glass's valence edge passes over one filled level for every 20 anions, which in oxides usually puts it 0.2 to 0.7 eV under the highest, and with nitrogen can put it further. Its conduction edge passes over up to as many empty levels that are spread over fewer than ten atoms.", "run_times": ["r²SCAN and HSE06 on the channel's crystal in our DFT code (8 atoms): 8 s on 16 vCPUs (Intel Xeon).", "melt, quench and vibrations of the glass with PET-MAD, 6 runs (96 atoms): 1,705 to 2,179 s each on 4 vCPUs (AMD EPYC).", "r²SCAN relaxation of the glass in our DFT code, 6 runs (96 atoms): 264 to 790 s each on 16 vCPUs (AMD EPYC).", "levels of the glass in our DFT code, once with HSE06 and twice with dielectric-dependent PBE0, 6 runs (96 atoms): 231 to 431 s each on 16 vCPUs (AMD EPYC).", "melt and quench of the insulator on the channel with PET-MAD, 10 runs (276 atoms): 1,157 to 3,729 s each on 16 vCPUs (AMD EPYC).", "r²SCAN relaxation of the stack in our DFT code, 10 runs (372 atoms): 240 to 647 s each on 16 vCPUs (AMD EPYC, Intel Xeon)."]}